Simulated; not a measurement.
{"formula": "InNbB2O6", "space_group": "Pmn2_1", "property": "effective masses", "method": {"name": "r²SCAN without spin–orbit coupling or phonons, as the bare bands' conductivity masses, averaged over each edge's carriers at 300 K", "program": "The DFT code and BoltzTraP2 26.3.1", "known_error": "In our tests against HSE06 with spin–orbit coupling, r²SCAN's mean masses were 8% off for the electrons of 12 semiconductors and 13% off for the holes of nine, which were mostly too light."}, "notes": ["A carrier's mass is the harmonic mean over directions.", "The distance to the next band is the least at one k-point, among the states within 0.1 eV of the edge.", "Coordinates of k are in the reciprocal axes of the conventional cell.", "The remaining notes are on the crystal's structure and ground state.", "The gap in r²SCAN is typically 20 to 30% too narrow, by our tests."], "values": {"electron_mass_mₑ": 0.86, "electron_masses_by_direction_mₑ": {"along b": 0.56, "along a": 0.93, "along c": 1.7}, "electron_density_of_states_mass_mₑ": 0.92, "effective_density_of_conduction_states_at_300_K_per_cm3": 2.2e+19, "conduction_bottom_at": "zone-boundary point k = (0, 0.5, 0)", "distance_to_the_next_conduction_band_eV": 0.18, "hole_mass_mₑ": 2.0, "hole_masses_by_direction_mₑ": {"along b": 1.3, "along c": 1.9, "along a": 5.1}, "hole_density_of_states_mass_mₑ": 2.1, "effective_density_of_valence_states_at_300_K_per_cm3": 7.7e+19, "valence_top_at": "zone-boundary point k = (0, 0.5, 0)", "distance_to_the_next_valence_band_eV": 0.13}, "structure": {"cell": {"a": 7.544, "b": 3.966, "c": 9.432}, "sites": [["In", "2a", 0, 0.1335, 0], ["Nb", "2a", 0, 0.6795, 0.3902], ["B", "4b", 0.1652, 0.471, 0.6785], ["O", "2a", 0, 0.1303, 0.3936], ["O", "2a", 0, 0.4117, 0.7413], ["O", "4b", 0.1799, 0.6187, 0.5497], ["O", "4b", 0.1912, 0.6289, 0.2532]], "relaxed_in": "r²SCAN", "starting_structure": "a calculated one from the Open Quantum Materials Database"}, "ground_state": {"method": "r²SCAN", "program": "dft", "energy_above_hull_meV_per_atom": 55, "magnetic_order": "none"}, "run_times": {"this_property": ["r²SCAN single point with band energies, 5 runs (20 atoms, 36 k-points): from 15 s (bands at 46 k-points) to 25 s (bands at 320 k-points) on 16 vCPUs (AMD EPYC), summing to 1.8 min.", "BoltzTraP2, band interpolation and Boltzmann transport (20 atoms, 4 bands, 457 irreducible k-points): 5 s on 4 vCPUs (AMD EPYC).", "Together these used 29 vCPU-minutes."]}}